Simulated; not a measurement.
{"formula": "ZrO2", "space_group": "P2_1/c", "property": "point defect", "of": {"defect": "Pb on Zr's site"}, "method": {"name": "r²SCAN supercell at one k-point, searched from several starting structures in PBEsol, corrected for its size, and set against HSE06's band edges, with the energies of the states that are stable or nearly so from a larger supercell of 144 atoms", "program": "VASP 6.6.1, with our DFT code for the band edges and the permittivity, and pydefect 0.10.1 for the correction", "known_error": "This sort of defect wasn't checked systematically, but donors' levels deeper than 0.1 eV were 0.4 eV from measured ones on average, and anion vacancies' 0.6 eV; formation energies were 0.5 eV off for Schottky and Frenkel pairs, nearly all in halides, and a like calculation of neutral oxygen vacancies was 0.8 eV off; those tests had no larger supercell."}, "notes": ["Charges from +2 to −2 were calculated, in a supercell of 72 atoms whose images lie 9.6 Å apart. There, at one mean-value k-point, away from Γ, VASP relaxed 48 defect structures with PBEsol, and then, with r²SCAN, the best at each charge that the defect held. A relaxation stops, often at its first step in the second functional, once it is predicted to gain under 4 meV more in the first or 8 meV in the second, and that gain is counted. One that runs out of steps may have up to 50 meV left. The size correction (after Kumagai and Oba) uses a static permittivity of 17 to 23 by axis.", "Spin–orbit coupling is left out, and could move a level in the 6p shell of Pb by half an eV or more, though hardly one in its 6s shell.", "An electron that might trap itself beside it wasn't sought. This Pb has no valence electron left to give once the defect's charge is 0, so at +2 the further holes are on the host's atoms. Only the nearest neighbours are listed, so longer bonds may be left out. HSE06 often makes so wide a gap too narrow, by a few tenths of an eV or, in the widest, by over 2 eV, so levels may lie further from one edge or both than is given, and one just inside the true gap may be missed. The edges' error also passes into the formation energies of charged states, and of those with a shallow or localised carrier.", "The remaining notes are on the crystal's structure and ground state.", "The gap in r²SCAN is typically 20 to 30% too narrow, by our tests."], "caution": "Some of these results are doubtful; see the notes after them.", "structure": {"cell": {"a": 5.154, "b": 5.225, "c": 5.332, "beta": 99.41}, "sites": [["Zr", "4e", 0.2239, 0.0422, 0.2903], ["O", "4e", 0.0503, 0.7427, 0.5222], ["O", "4e", 0.4313, 0.1674, 0.6551]], "relaxed_in": "r²SCAN", "starting_structure": "a measured one from the Crystallography Open Database"}, "values": {"host_band_gap_eV": 5.21, "stable_charges": [0, -2], "further_charges_may_be_stable": true, "transition_levels": [{"charges": "0/-2", "above_valence_band_eV": 3.03, "below_conduction_band_eV": 2.18}], "formation_energy_with_fermi_level_at_valence_band_top_eV": {"0": 1.25, "-1": 4.4, "-2": 7.3}, "formation_energy_with_fermi_level_in_mid_gap_eV": 1.25, "growth_for_these_energies": {"favours_the_defect": "most", "chemical_potentials_from_elements_at_0_K_eV": {"Pb": -1.4, "Zr": -9.03}, "in_equilibrium_with": ["O₂ gas at 1000 K and 1 bar", "solid PbO from the Materials Project"]}, "capture_of_a_carrier": {"charge_before": -2, "captures": "hole", "zero_phonon_line_eV": 2.91, "relaxation_energy_eV": 0.78, "mean_phonon_energy_meV": 65, "huang_rhys_factor": 12.1, "classical_barrier_to_nonradiative_capture_eV": 1.44, "emission_peak_if_radiative_eV": 2.12, "emission_width_at_300_K_eV": 0.57}}, "ground_state": {"method": "r²SCAN", "program": "our DFT code", "energy_above_hull_meV_per_atom": 0, "magnetic_order": "none"}, "notes_on_the_results": {"notes": ["Aligned by the mean electrostatic potential, HSE06's valence-band top lies 0.70 eV below r²SCAN's, and its conduction-band bottom 0.36 eV above r²SCAN's, whose gap is 4.15 eV with the supercell's settings. Unless it is said below, a deep level stays put while those edges move, so its depth changes by that edge's shift.", "With r²SCAN, VASP also relaxed the states that are stable or nearly so in a larger supercell, of 144 atoms whose images lie 12.5 Å apart, and corrected them likewise. That changed their energies by +0.13 eV at +2, +0.06 eV at +1, +0.01 eV at +1 with the hole trapped, +0.02 eV at +1 with the hole trapped in another way, −0.01 eV at 0, −0.04 eV at −1 and −0.09 eV at −2. The results include those changes, while the structures, the relaxation that follows a capture and any other state's energy are the first cell's. Counting from the valence-band top, the first cell alone gave (+2/0) at 0.51 eV; (0/−2) at 3.07 eV. Not all of that is settled.", "The level (0/−2) takes more than one electron at once (negative U), and there the charge −1 lies 0.12 eV higher.", "At a charge of 0, it has 7 O at 2.11 to 2.36 Å, where Zr had 7 O at 2.05 to 2.27 Å. At a charge of +2, it has 7 O at 2.09 to 2.47 Å, where Zr had 7 O at 2.05 to 2.27 Å, and one O atom has moved 1.1 Å off its site, and two O have formed a bond of 1.51 Å. At a charge of −2, it has 7 O at 2.26 to 2.54 Å, where Zr had 7 O at 2.05 to 2.27 Å.", "At a charge of −2 the defect can capture a hole from the valence-band top, which frees 2.91 eV. The atoms then move, by 1.4 amu^½ Å in mass-weighted distance, and give 0.78 eV to phonons, so the emission peaks at 2.12 eV. Of that relaxation, 0.29 eV is the correction for the cell's size, mostly for the ions' polarisation beyond it. The motion and its forces are only those within the cell. By the forces that set off that motion, the phonons' mean energy is 65 meV, and so the Huang–Rhys factor is 12. That makes the band 0.53 eV wide at half its height in the cold, and 0.57 eV at 300 K. The two states' parabolas cross 1.4 eV up, which is the classical barrier to capture without light. Any error in HSE06's gap passes into these energies. This capture is at the level (−1/−2), 2.91 eV above the valence-band top and 2.30 eV below the conduction-band bottom. That isn't among the levels above, since the state at a charge of −1 misses being stable by 0.12 eV where it comes nearest. In that state, with one unpaired electron and 34% of the atoms' spin on one Pb, it has 7 O at 2.17 to 2.46 Å, where Zr had 7 O at 2.05 to 2.27 Å. Stiff modes rule the phonons' mean energy, so the Huang–Rhys factor is a lower bound. The hole is taken from its band's edge, though by this method it first traps itself in this crystal, by 0.38 eV, which would lower the zero-phonon line by as much. In our tests in GaN, this method's emission peaks were 0.15 to 0.9 eV too low.", "At a charge of +2, but for the move of the valence-band top to HSE06's, holes are bound hardly more deeply than in the perfect crystal, if at all, and may lie on the host. So that charge isn't counted. Whether a charge more positive than 0 is stable isn't known, since that turns on an energy that this method can't give.", "These numbers aren't settled, and are only for information. With the Fermi level at the valence-band top, the formation energy came out at 0.37 eV at a charge of +2 and 0.86 eV at +1. Counted from the valence-band top, the runs put the level (+2/0) at 0.44 eV.", "O₂ is taken as no richer than at 1000 K and 1 bar, and all else is at 0 K. With the Fermi level less than 1.56 eV below the conduction-band bottom its energy is below zero, so it would form until it had pushed the Fermi level back.", "This defect has no settled list of stable charges in HSE06 or DD-RSH-CAM, so the functionals aren't compared on those, or on whether it has donor or acceptor levels. The one level that can be compared is (0/−2): r²SCAN, HSE06 and DD-RSH-CAM put it 58%, 58% and 59% of the way up their gaps, and differ by 1% of the gap. Levels that aren't settled in HSE06 or DD-RSH-CAM are left out of this comparison, and the functionals may differ more on those. These results aren't independent: each hybrid starts from r²SCAN's structures and spins and tries no other charge, and r²SCAN takes HSE06's band edges.", "Across a series of dopants on Zr's site in this crystal, r²SCAN, HSE06 and DD-RSH-CAM mostly agree on the trend of the levels that all three give as values. Among 13 dopants, 30 pairs of those levels have the same charges and lie at least 5% of the gap apart in some functional, and all three put 29 of these pairs in the same order. That leaves out any level that one of them doesn't settle, on which they may agree less. On whether a dopant can turn positive, negative, both or neither anywhere in the gap, they agree for 10 of the 10 whose stable charges all three give."]}, "run_times": {"this_property": ["Our DFT code, r²SCAN single point (12 atoms, 72 k-points): 8 s on 4 vCPUs (AMD EPYC).", "Our DFT code, HSE06 single point with band energies (12 atoms, 40 k-points, bands at 5 k-points): 29 s on 16 vCPUs (AMD EPYC).", "Our DFT code, r²SCAN single point with band energies (12 atoms, 126 k-points, bands at 4 k-points): 7 s on 4 vCPUs (AMD EPYC).", "Our DFT code, r²SCAN DFPT Γ-point phonons, permittivity and Born charges with their ground state (12 atoms, 72 k-points, further k-points of its own for the field's response): 28 s on 16 vCPUs (Intel Xeon).", "pydefect, finite-size charge corrections, 63 runs: 1 to 4 s each on 4 vCPUs (AMD EPYC), summing to 2.3 min.", "Its runs, timed or not, include those on the perfect crystal, and any on an element, but not those behind its hull of competing phases."]}}